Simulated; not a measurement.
{"formula": "HgCd3Se4", "space_group": "P-43m", "property": "vacancy", "of": {"defect": "Se vacancy", "charge": 0}, "method": {"name": "r²SCAN+rVV10 supercell, relaxed in a fixed cell", "program": "dft", "known_error": "In 25 pure metals the vacancy's energy was 0.3 eV from the measured one on average and up to 1.1 eV off, and five vacancies other than O's in compounds with a gap were 0.2 to 1.1 eV too low; no alloy or metallic compound was checked, and of magnetic compounds only two oxides, whose O vacancies were 0.3 and 0.9 eV too high."}, "notes": ["It is in a supercell of 64 atoms that repeats every 12.2 Å.", "In the compound the chemical potential of Se is at most its element's, and wherever it is lower, the vacancy costs less by as much.", "Only the neutral defect was calculated, though in a crystal with a gap a charged one may cost less.", "The values leave out spin–orbit coupling.", "The remaining notes are on the crystal's structure and ground state.", "Without spin–orbit coupling, a narrow gap in r²SCAN+rVV10 of a compound of Sb, Te, Hg or Tl can be too wide as well as too narrow.", "With spin–orbit coupling a gap in r²SCAN+rVV10 is usually too narrow, so it needn't be nearer the real one than the gap without."], "caution": "Some of these results are doubtful; see the notes after them.", "values": {"formation_energy_with_its_atom_put_in_its_element_eV": 2.29, "the_same_with_no_atom_moved_eV": 2.86, "element_as": "trigonal Se (space group P3_121)", "change_of_net_moment_muB": 0.0}, "structure": {"cell": {"a": 6.112}, "sites": [["Hg", "1a", 0, 0, 0], ["Cd", "3c", 0, 0.5, 0.5], ["Se", "4e", 0.2516, 0.2516, 0.2516]], "relaxed_in": "r²SCAN+rVV10", "starting_structure": "a calculated one from the Alexandria database"}, "ground_state": {"method": "r²SCAN+rVV10", "program": "dft", "energy_above_hull_meV_per_atom": 9, "magnetic_order": "none"}, "notes_on_the_results": {"notes": ["In the unrelaxed cell, electrons or holes crowd the bands, for which our own rough estimate has taken 0.74 eV off. Without such corrections, relaxing gains 1.30 eV.", "Relaxing moves the nearest atoms: 3 Cd by 0.12 Å outwards; 1 Hg by 1.63 Å inwards. The distances that shorten by 0.4 Å or more, to under 3.6 Å, are 3 Cd–Hg from 4.32 to 3.23 Å.", "The crystal's gap in r²SCAN+rVV10 is 0.56 eV, and the vacancy leaves no level deep in it, and no free electrons or holes. Its filled levels lie in the valence band or near it, so any electrons that it frees lie that low, which doesn't rule out a deep donor.", "A learned potential (PET-OMat) gave DFT its first guess. It also pushed the atoms around this vacancy to look for other minima, and the lowest that it reached in that way led DFT to a higher form. From the undistorted crystal, DFT reached the same energy. Also relaxed: the same site from a pushed guess, 0.42 eV higher (its largest move is Cd's 0.71 Å and its shortest new contact is Cd–Cd at 3.09 Å)."]}, "run_times": {"this_property": ["The learned potential PET-OMat, relaxations of a supercell with a vacancy (63 atoms, 1 defect position): 38 s on 16 vCPUs (Intel Xeon).", "r²SCAN+rVV10 relaxation in a fixed cell, 4 runs (2×2×2 k-mesh): from 44 s (64 atoms, 5 steps) to 99 s (63 atoms, 11 steps) on 16 vCPUs (AMD EPYC), summing to 4.0 min.", "r²SCAN+rVV10 single point, 8 runs (63 atoms): from 27 s (2×2×2 k-mesh) to 87 s (3×3×3 k-mesh) on 16 vCPUs (AMD EPYC), summing to 8.1 min.", "r²SCAN+rVV10 single point, 2 runs (8 atoms): 11 s (6×6×6 k-mesh) and 12 s (4×4×4 k-mesh) on 4 vCPUs (Intel Xeon).", "Together these used 3.4 vCPU-hours.", "Its runs, timed or not, include those on the perfect crystal, but not any shared ones behind its element's energy."]}}